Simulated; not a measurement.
{"formula": "Na2Co(SeO4)2·2H2O", "space_group": "P-1", "property": "relaxed structure and formation energy", "method": {"name": "r²SCAN+U (U = 2.3 eV on Co)", "program": "dft", "known_error": "On oxides and halides with a U in our tests, it missed measured formation enthalpies by 0.03 eV per atom and volumes by 1% on average. Its competing phases and elements may have used any of our builds. Put on one zero, their energies agreed within 0.13 meV per atom in nine of ten, but about one magnetic run in fifty ended in another state."}, "notes": ["The hull is built from a list of measured and predicted phases of these elements, in the same method. Most of those were relaxed by a learned potential and then loosely by DFT, which in a few left the potential's cell as it was.", "The energies of the metals with a U, and of O₂, F₂ and Cl₂, each have a shift that is fitted to measured formation enthalpies.", "The formation energy leaves out zero-point energy, which matters with so much hydrogen.", "A label such as H1 counts that element's sites, in the structure's order.", "The formation energy is relative to bcc Na, Co's fitted energy, H₂ molecules, trigonal Se and O₂'s fitted energy.", "Its gap is called direct or indirect in the zone of the magnetic cell, which is twice as large as the crystal's primitive cell and folds its bands.", "In our tests on oxides, the gap in r²SCAN with a U missed measured ones by 0.5 eV on average, and was about as often too wide as too narrow.", "r²SCAN+U can choose the wrong magnetic order, or give one to a crystal that really has none."], "caution": "Some of these results are doubtful; see the notes after them.", "values": {"formation_energy_eV_per_atom": -1.27, "energy_above_hull_meV_per_atom": 0, "band_gap_eV": 3.54, "gap_is_direct": false, "least_direct_gap_eV": 3.6, "density_g_per_cm3": 3.46, "volume_Å3_per_atom": 10.78, "magnetic_order": "antiferromagnetic", "kind_of_order_is_decided_in_this_method": true, "net_moment_μB_per_formula_unit": 0.0, "dimensions_of_bonding": 3, "is_polar": false, "nearest_neighbours_Å": {"H–O": 0.98, "Se–O": 1.63, "Co–O": 2.04, "Na–O": 2.36}, "neighbours": {"Na": "8 O at 2.36 to 2.95 Å", "Co": "6 O (2 at 2.04, 2 at 2.13 and 2 at 2.14 Å) [CoO₆ octahedron, angles 86 to 94°]", "H1 and H2": "1 O at 0.98 to 0.99 Å, facing 1 O at 1.69 to 1.72 Å (O–H···O 166 to 167°)", "Se": "4 O at 1.63 to 1.67 Å [SeO₄ tetrahedron, angles 105 to 114°]", "O1": "2 H at 0.98 and 0.99 Å (107° apart), 1 Co at 2.04 Å and 1 Na at 2.36 Å", "O2 and O5": "1 Se at 1.66 to 1.67 Å, 1 Co at 2.13 to 2.14 Å (Se–O–Co 122 to 133°) and 2 Na at 2.51 to 2.95 Å", "O3": "1 Se at 1.65 Å and 1 Na at 2.36 Å", "O4": "1 Se at 1.63 Å and 2 Na at 2.47 and 2.49 Å"}, "shortest_distances_of_other_pairs_Å": {"Na–Se": 3.3, "Na–Co": 3.53, "Na–Na": 3.75}, "lowest_mixture_of_other_formulas": [{"formula": "CoSeO4·H2O", "space_group": "C2/c", "share_of_atoms": 0.474, "formation_energy_eV_per_atom": -1.07, "structure_is_from": "the Materials Project"}, {"formula": "Na4(SeO4)2·3H2O", "space_group": "Fdd2", "share_of_atoms": 0.404, "formation_energy_eV_per_atom": -1.387, "structure_is_from": "the Materials Project"}, {"formula": "Na2SeO4", "space_group": "Fddd", "share_of_atoms": 0.123, "formation_energy_eV_per_atom": -1.574, "structure_is_from": "the Materials Project"}], "energy_above_that_mixture_meV_per_atom": -10}, "structure": {"cell": {"a": 5.526, "b": 5.939, "c": 7.172, "alpha": 108.56, "beta": 98.63, "gamma": 107.51}, "sites": [["Na", "2i", 0.3442, 0.7186, 0.2504], ["Co", "1a", 0, 0, 0], ["H", "2i", 0.0807, 0.1554, 0.7012], ["H", "2i", 0.14, 0.1218, 0.3905], ["Se", "2i", 0.3289, 0.6663, 0.7601], ["O", "2i", 0.0695, 0.9584, 0.2721], ["O", "2i", 0.0787, 0.6626, 0.8647], ["O", "2i", 0.2843, 0.3656, 0.6281], ["O", "2i", 0.3509, 0.8314, 0.6167], ["O", "2i", 0.4023, 0.228, 0.0489]], "relaxed_in": "r²SCAN+U (U = 2.3 eV on Co)", "before_relaxation": {"source": "a measured one from the Crystallography Open Database", "space_group": "P-1", "cell": {"a": 5.551, "b": 5.929, "c": 7.208, "alpha": 108.51, "beta": 99.01, "gamma": 106.56}, "sites": [["Na", "2i", 0.3356, 0.7092, 0.2504], ["Co", "1a", 0, 0, 0], ["H", "2i", 0.032, 0.113, 0.71], ["H", "2i", 0.13, 0.098, 0.366], ["Se", "2i", 0.3363, 0.6674, 0.7608], ["O", "2i", 0.0674, 0.9572, 0.2713], ["O", "2i", 0.0978, 0.6708, 0.8726], ["O", "2i", 0.2831, 0.369, 0.6245], ["O", "2i", 0.3556, 0.8385, 0.6236], ["O", "2i", 0.3924, 0.239, 0.0582]]}}, "measured": ["Measured at an unlisted temperature: a = 5.551 Å, b = 5.929 Å, c = 7.208 Å, α = 108.51°, β = 99.01° and γ = 106.56° (Wildner and Stoilova, Zeitschrift für Kristallographie 218, 201, 2003; COD 8103797). The relaxed volume is 1.3% smaller. In the measured cell, the relaxed fractional coordinates put every atom but H within 0.11 Å of its measured place, and every H within 0.35 Å. A measured place of H is often rough, above all where it was found with X-rays, which hardly see H and put it too near the atom that it is bonded to."], "notes_on_the_results": {"notes": ["DFT reaches this structure both by itself and after a learned potential has taken the relaxation's first steps. No distortion of lower symmetry was looked for, except any that an order of spins or orbitals brings, so the crystal may be unstable against one.", "Through its 8 O, Na shares edges with 3 Na, 2 Co and 2 Se, and corners with 1 Co and 3 Se. Through its 6 O, Co shares edges with 4 Na, and corners with 2 Na and 4 Se. Through its 4 O, Se shares edges with 2 Na, and corners with 3 Na and 2 Co.", "Another structure of this formula, one from the Materials Project in space group P-1 too but with its atoms arranged differently, lies 218 meV per atom above the crystal.", "The relaxed crystal is itself among the listed phases, one from our own calculations.", "Occupations of the d shells' natural orbitals, out of 1 for each spin, with U = 2.3 eV on Co: Co, majority 1.00 × 3, 0.99 × 2 and minority 1.00, 0.99, 0.12, 0.09, 0.03.", "The electrons with a U may settle in several states, and this is the lowest that a search found in this cell."]}, "run_times": {"relaxation_and_ground_state": ["r²SCAN+U single point, 21 runs (spin-polarised): from 8 s (19 atoms, 48 k-points, light settings) to 41 s (38 atoms, 120 k-points) on 16 vCPUs (AMD EPYC), summing to 5.0 min.", "r²SCAN+U single point (19 atoms, 48 k-points, light settings): 13 s on 4 vCPUs (AMD EPYC).", "r²SCAN+U search for the lowest filling of the orbitals, 3 runs (spin-polarised, light settings): from 35 s (38 atoms, 8 k-points) to 2.0 min (19 atoms, 18 k-points) on 4 vCPUs (AMD EPYC), summing to 3.7 min.", "r²SCAN+U relaxation, 2 runs (19 atoms, spin-polarised): 20 s (48 k-points, 7 steps) and 21 s (36 k-points, 8 steps) on 16 vCPUs (AMD EPYC).", "r²SCAN+U single point with band energies, 2 runs (38 atoms, 120 k-points, spin-polarised): 56 s (bands at 116 k-points) and 58 s (bands at 29 k-points) on 16 vCPUs (AMD EPYC).", "Together these used 2.3 vCPU-hours."]}}